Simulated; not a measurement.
{"series": "Ions by the loss of SiH3 from M(SiH3)3, in the gas", "what_changes": "the central atom, M", "about": "These values are gathered from the members' own records, and the series may have further members that aren't given here. A pair of members is compared in the methods that have both. The methods disagree on it if two put it in opposite orders, each by more than any stated margin, and it's otherwise too close to tell if one is within that margin. Signs are counted likewise. A percentage is null where the mean size is within the margin. Agreement between methods doesn't show that they're right.", "quantities": [{"quantity": "the threshold at 0 K of dissociative attachment, with the electron on what is lost, in eV", "methods_and_checks": ["A threshold is the least energy that an electron has to bring for the parts at rest, with no barrier or resonance calculated, and a negative one means that the step gives out energy. Single points in PySCF, in a triple-zeta basis with diffuse functions (quadruple zeta for CCSD(T)), on ωB97X-D3(BJ) structures, with a shared spin–orbit shift and, unless the value is vertical, zero-point energy. A member may never have been made. Each ion has the lowest form that any start reached. Other isomers weren't searched for, and may lie lower. Thresholds of attachment aren't checked against measurements."], "members": [{"member": "e⁻ + Sc(SiH3)3 → Sc(SiH3)2 + SiH3⁻", "note": "In PBE0-D3(BJ) and r²SCAN-D4, Sc(SiH3)2 slid away from the electronic state that it started in.", "ωB97M-V": 0.7, "PBE0-D3(BJ)": 0.89, "r²SCAN-D4": 0.91, "B2GP-PLYP-D3(BJ)": 1.06, "CCSD(T)": 1.04}, {"member": "e⁻ + Y(SiH3)3 → Y(SiH3)2 + SiH3⁻", "ωB97M-V": 1.04, "PBE0-D3(BJ)": 1.06, "r²SCAN-D4": 1.01, "B2GP-PLYP-D3(BJ)": 1.11, "CCSD(T)": 1.14}, {"member": "e⁻ + La(SiH3)3 → La(SiH3)2 + SiH3⁻", "note": "La(SiH3)3 has 1 further La–H contact at a bonding distance (2.47 Å). La(SiH3)2 has 2 further La–H contacts at a bonding distance (2.45 Å).", "ωB97M-V": 0.89, "PBE0-D3(BJ)": 0.98, "r²SCAN-D4": 0.89, "B2GP-PLYP-D3(BJ)": 1.12, "CCSD(T)": 0.94}, {"member": "e⁻ + V(SiH3)3 → V(SiH3)2 + SiH3⁻", "note": "V(SiH3)3 has 2 further V–H contacts at a bonding distance (1.96, 1.99 Å). In the reference determinant of B2GP-PLYP-D3(BJ), V(SiH3)3 is a mixture of spins (⟨S²⟩ is 2.18, against 2.00 for a pure triplet), which makes B2GP-PLYP-D3(BJ) less sure.", "ωB97M-V": 0.09, "PBE0-D3(BJ)": 0.22, "r²SCAN-D4": 0.38, "B2GP-PLYP-D3(BJ)": 0.3, "CCSD(T)": 0.39}, {"member": "e⁻ + B(SiH3)3 → B(SiH3)2 + SiH3⁻", "ωB97M-V": 2.07, "PBE0-D3(BJ)": 2.09, "r²SCAN-D4": 1.98, "B2GP-PLYP-D3(BJ)": 2.2, "CCSD(T)": 2.09}, {"member": "e⁻ + Al(SiH3)3 → Al(SiH3)2 + SiH3⁻", "ωB97M-V": 1.45, "PBE0-D3(BJ)": 1.46, "r²SCAN-D4": 1.39, "B2GP-PLYP-D3(BJ)": 1.57, "CCSD(T)": 1.51}, {"member": "e⁻ + Ga(SiH3)3 → Ga(SiH3)2 + SiH3⁻", "ωB97M-V": 1.39, "PBE0-D3(BJ)": 1.44, "r²SCAN-D4": 1.39, "B2GP-PLYP-D3(BJ)": 1.57, "CCSD(T)": 1.46}, {"member": "e⁻ + In(SiH3)3 → In(SiH3)2 + SiH3⁻", "ωB97M-V": 1.19, "PBE0-D3(BJ)": 1.22, "r²SCAN-D4": 1.13, "B2GP-PLYP-D3(BJ)": 1.34, "CCSD(T)": 1.22}, {"member": "e⁻ + Si(SiH3)3 → Si(SiH3)2 + SiH3⁻", "ωB97M-V": 1.09, "PBE0-D3(BJ)": 1.5, "r²SCAN-D4": 1.55, "B2GP-PLYP-D3(BJ)": 1.47, "CCSD(T)": 1.26}, {"member": "e⁻ + Ge(SiH3)3 → Ge(SiH3)2 + SiH3⁻", "ωB97M-V": 0.86, "PBE0-D3(BJ)": 1.09, "r²SCAN-D4": 1.16, "B2GP-PLYP-D3(BJ)": 1.17, "CCSD(T)": 0.99}, {"member": "e⁻ + Sn(SiH3)3 → Sn(SiH3)2 + SiH3⁻", "ωB97M-V": 0.54, "PBE0-D3(BJ)": 0.69, "r²SCAN-D4": 0.71, "B2GP-PLYP-D3(BJ)": 0.74, "CCSD(T)": 0.58}, {"member": "e⁻ + P(SiH3)3 → P(SiH3)2 + SiH3⁻", "ωB97M-V": 1.74, "PBE0-D3(BJ)": 1.77, "r²SCAN-D4": 1.66, "B2GP-PLYP-D3(BJ)": 1.89, "CCSD(T)": 1.76}, {"member": "e⁻ + As(SiH3)3 → As(SiH3)2 + SiH3⁻", "ωB97M-V": 1.44, "PBE0-D3(BJ)": 1.53, "r²SCAN-D4": 1.44, "B2GP-PLYP-D3(BJ)": 1.64, "CCSD(T)": 1.47}, {"member": "e⁻ + Sb(SiH3)3 → Sb(SiH3)2 + SiH3⁻", "ωB97M-V": 1.11, "PBE0-D3(BJ)": 1.22, "r²SCAN-D4": 1.1, "B2GP-PLYP-D3(BJ)": 1.31, "CCSD(T)": 1.12}, {"member": "e⁻ + Bi(SiH3)3 → Bi(SiH3)2 + SiH3⁻", "ωB97M-V": 0.87, "PBE0-D3(BJ)": 0.98, "r²SCAN-D4": 0.85, "B2GP-PLYP-D3(BJ)": 1.07, "CCSD(T)": 0.83}], "agreement": {"margin": 0.05, "all methods": {"on_each_member's_sign": {"agree": 15, "disagree": 0}, "on_each_pair's_order": {"agree": 82, "disagree": 8, "too_close_to_tell": 15}}, "PBE0-D3(BJ) against ωB97M-V": {"on_each_member's_sign": {"agree": 15, "disagree": 0}, "on_each_pair's_order": {"agree": 91, "disagree": 2, "too_close_to_tell": 12}, "mean_difference": 0.111, "mean_absolute_difference_as_percent_of_the_mean_size": 10.1, "mean_absolute_difference_in_changes_between_members_as_percent_of_their_mean_size": 19.9}, "r²SCAN-D4 against ωB97M-V": {"on_each_member's_sign": {"agree": 15, "disagree": 0}, "on_each_pair's_order": {"agree": 87, "disagree": 7, "too_close_to_tell": 11}, "mean_difference": 0.072, "mean_absolute_difference_as_percent_of_the_mean_size": 10.8, "mean_absolute_difference_in_changes_between_members_as_percent_of_their_mean_size": 32.7}, "B2GP-PLYP-D3(BJ) against ωB97M-V": {"on_each_member's_sign": {"agree": 15, "disagree": 0}, "on_each_pair's_order": {"agree": 90, "disagree": 2, "too_close_to_tell": 13}, "mean_difference": 0.206, "mean_absolute_difference_as_percent_of_the_mean_size": 18.8, "mean_absolute_difference_in_changes_between_members_as_percent_of_their_mean_size": 17.2}, "CCSD(T) against ωB97M-V": {"on_each_member's_sign": {"agree": 15, "disagree": 0}, "on_each_pair's_order": {"agree": 92, "disagree": 2, "too_close_to_tell": 11}, "mean_difference": 0.0887, "mean_absolute_difference_as_percent_of_the_mean_size": 8.6, "mean_absolute_difference_in_changes_between_members_as_percent_of_their_mean_size": 20.1}}}, {"quantity": "the threshold at 0 K of dissociative ionisation, in eV", "methods_and_checks": ["A threshold is the least energy that an electron has to bring for the parts at rest, with no barrier or resonance calculated, and a negative one means that the step gives out energy. Single points in PySCF, in a triple-zeta basis with diffuse functions (quadruple zeta for CCSD(T)), on ωB97X-D3(BJ) structures, with a shared spin–orbit shift and, unless the value is vertical, zero-point energy. A member may never have been made. Each ion has the lowest form that any start reached. Other isomers weren't searched for, and may lie lower. The check that follows covers only the members that are marked as within it. On 16 measured thresholds of dissociative ionisation (of halomethanes, three hydrides and three carbonyls), ωB97M-V is off by a mean of 0.25 eV (2.1%), which passes the limit of 3% that was set beforehand, as do its trends."], "members": [{"member": "e⁻ + Sc(SiH3)3 → Sc(SiH3)2⁺ (rearranged) + SiH3 + 2 e⁻", "note": "Sc(SiH3)2⁺ has 2 new Sc–H contacts at a bonding distance (1.99 Å) and 1 new Si–Si contact at a bonding distance (2.32 Å). So this value isn't comparable with an intact ion's. ωB97M-V is 0.53 eV from CCSD(T) for this value, so the main value is unsure.", "ωB97M-V": 8.27, "PBE0-D3(BJ)": 8.13, "r²SCAN-D4": 7.95, "B2GP-PLYP-D3(BJ)": 8.48, "CCSD(T)": 8.8}, {"member": "e⁻ + Y(SiH3)3 → Y(SiH3)2⁺ + SiH3 + 2 e⁻", "note": "The methods disagree on the spin of Y(SiH3)2⁺: the triplet is lower in r²SCAN-D4, by up to 0.07 eV. The relaxed Y(SiH3)2⁺ is taken as the singlet in every method.", "ωB97M-V": 8.7, "PBE0-D3(BJ)": 8.58, "r²SCAN-D4": 8.5, "B2GP-PLYP-D3(BJ)": 8.53, "CCSD(T)": 8.76}, {"member": "e⁻ + La(SiH3)3 → La(SiH3)2⁺ (rearranged) + SiH3 + 2 e⁻", "note": "La(SiH3)3 has 1 further La–H contact at a bonding distance (2.47 Å). La(SiH3)2⁺ has 2 new La–H contacts at a bonding distance (2.44, 2.45 Å). So this value isn't comparable with an intact ion's.", "ωB97M-V": 7.52, "PBE0-D3(BJ)": 7.57, "r²SCAN-D4": 7.46, "B2GP-PLYP-D3(BJ)": 7.58, "CCSD(T)": 7.56}, {"member": "e⁻ + V(SiH3)3 → V(SiH3)2⁺ (rearranged) + SiH3 + 2 e⁻", "note": "V(SiH3)3 has 2 further V–H contacts at a bonding distance (1.96, 1.99 Å). V(SiH3)2⁺ has 2 new V–H contacts at a bonding distance (1.90 Å) and 1 new Si–Si contact at a bonding distance (2.34 Å). So this value isn't comparable with an intact ion's. CCSD(T) is unsure, since its triples move it by 0.72 eV for this value. In the reference determinant of B2GP-PLYP-D3(BJ), V(SiH3)3 is a mixture of spins (⟨S²⟩ is 2.18, against 2.00 for a pure triplet), which makes B2GP-PLYP-D3(BJ) less sure.", "ωB97M-V": 7.42, "PBE0-D3(BJ)": 7.32, "r²SCAN-D4": 7.55, "B2GP-PLYP-D3(BJ)": 7.3, "CCSD(T)": 7.7}, {"member": "e⁻ + B(SiH3)3 → B(SiH3)2⁺ + SiH3 + 2 e⁻", "ωB97M-V": 10.7, "PBE0-D3(BJ)": 10.77, "r²SCAN-D4": 10.69, "B2GP-PLYP-D3(BJ)": 10.66, "CCSD(T)": 10.69}, {"member": "e⁻ + Al(SiH3)3 → Al(SiH3)2⁺ + SiH3 + 2 e⁻", "ωB97M-V": 9.13, "PBE0-D3(BJ)": 9.21, "r²SCAN-D4": 9.18, "B2GP-PLYP-D3(BJ)": 9.09, "CCSD(T)": 9.24}, {"member": "e⁻ + Ga(SiH3)3 → Ga(SiH3)2⁺ + SiH3 + 2 e⁻", "ωB97M-V": 9.0, "PBE0-D3(BJ)": 9.0, "r²SCAN-D4": 9.02, "B2GP-PLYP-D3(BJ)": 8.95, "CCSD(T)": 9.06}, {"member": "e⁻ + In(SiH3)3 → In(SiH3)2⁺ + SiH3 + 2 e⁻", "ωB97M-V": 8.65, "PBE0-D3(BJ)": 8.59, "r²SCAN-D4": 8.55, "B2GP-PLYP-D3(BJ)": 8.53, "CCSD(T)": 8.62}, {"member": "e⁻ + Si(SiH3)3 → Si(SiH3)2⁺ + SiH3 + 2 e⁻", "ωB97M-V": 10.39, "PBE0-D3(BJ)": 10.54, "r²SCAN-D4": 10.51, "B2GP-PLYP-D3(BJ)": 10.43, "CCSD(T)": 10.53}, {"member": "e⁻ + Ge(SiH3)3 → Ge(SiH3)2⁺ + SiH3 + 2 e⁻", "ωB97M-V": 10.07, "PBE0-D3(BJ)": 10.13, "r²SCAN-D4": 10.15, "B2GP-PLYP-D3(BJ)": 10.11, "CCSD(T)": 10.22}, {"member": "e⁻ + Sn(SiH3)3 → Sn(SiH3)2⁺ (rearranged) + SiH3 + 2 e⁻", "note": "Sn(SiH3)2⁺ has 1 new Si–Si contact at a bonding distance (2.35 Å). So this value isn't comparable with an intact ion's.", "ωB97M-V": 9.37, "PBE0-D3(BJ)": 9.31, "r²SCAN-D4": 9.28, "B2GP-PLYP-D3(BJ)": 9.35, "CCSD(T)": 9.39}, {"member": "e⁻ + P(SiH3)3 → P(SiH3)2⁺ (rearranged) + SiH3 + 2 e⁻", "note": "P(SiH3)2⁺ has 1 stretched or broken Si–H bond (2.75 Å) and 1 new P–H contact at a bonding distance (1.41 Å). So this value isn't comparable with an intact ion's.", "ωB97M-V": 10.52, "PBE0-D3(BJ)": 10.49, "r²SCAN-D4": 10.41, "B2GP-PLYP-D3(BJ)": 10.44, "CCSD(T)": 10.51}, {"member": "e⁻ + As(SiH3)3 → As(SiH3)2⁺ (rearranged) + SiH3 + 2 e⁻", "note": "As(SiH3)2⁺ has 1 stretched or broken Si–H bond (1.99 Å) and 1 new As–H contact at a bonding distance (1.61 Å). So this value isn't comparable with an intact ion's.", "ωB97M-V": 10.78, "PBE0-D3(BJ)": 10.78, "r²SCAN-D4": 10.74, "B2GP-PLYP-D3(BJ)": 10.79, "CCSD(T)": 10.82}, {"member": "e⁻ + Sb(SiH3)3 → Sb(SiH3)2⁺ + SiH3 + 2 e⁻", "ωB97M-V": 10.52, "PBE0-D3(BJ)": 10.55, "r²SCAN-D4": 10.5, "B2GP-PLYP-D3(BJ)": 10.5, "CCSD(T)": 10.45}, {"member": "e⁻ + Bi(SiH3)3 → Bi(SiH3)2⁺ + SiH3 + 2 e⁻", "ωB97M-V": 9.77, "PBE0-D3(BJ)": 9.79, "r²SCAN-D4": 9.73, "B2GP-PLYP-D3(BJ)": 9.75, "CCSD(T)": 9.65}], "agreement": {"margin": 0.05, "all methods": {"on_each_member's_sign": {"agree": 15, "disagree": 0}, "on_each_pair's_order": {"agree": 97, "disagree": 5, "too_close_to_tell": 3}}, "PBE0-D3(BJ) against ωB97M-V": {"on_each_member's_sign": {"agree": 15, "disagree": 0}, "on_each_pair's_order": {"agree": 100, "disagree": 0, "too_close_to_tell": 5}, "mean_difference": -0.00333, "mean_absolute_difference_as_percent_of_the_mean_size": 0.7, "mean_absolute_difference_in_changes_between_members_as_percent_of_their_mean_size": 7.3}, "r²SCAN-D4 against ωB97M-V": {"on_each_member's_sign": {"agree": 15, "disagree": 0}, "on_each_pair's_order": {"agree": 99, "disagree": 2, "too_close_to_tell": 4}, "mean_difference": -0.0393, "mean_absolute_difference_as_percent_of_the_mean_size": 1.0, "mean_absolute_difference_in_changes_between_members_as_percent_of_their_mean_size": 10.2}, "B2GP-PLYP-D3(BJ) against ωB97M-V": {"on_each_member's_sign": {"agree": 15, "disagree": 0}, "on_each_pair's_order": {"agree": 100, "disagree": 0, "too_close_to_tell": 5}, "mean_difference": -0.0213, "mean_absolute_difference_as_percent_of_the_mean_size": 0.7, "mean_absolute_difference_in_changes_between_members_as_percent_of_their_mean_size": 7.6}, "CCSD(T) against ωB97M-V": {"on_each_member's_sign": {"agree": 15, "disagree": 0}, "on_each_pair's_order": {"agree": 98, "disagree": 3, "too_close_to_tell": 4}, "mean_difference": 0.0793, "mean_absolute_difference_as_percent_of_the_mean_size": 1.2, "mean_absolute_difference_in_changes_between_members_as_percent_of_their_mean_size": 12.4}}}, {"quantity": "the threshold at 0 K of dissociative attachment, with the electron on what remains, in eV", "methods_and_checks": ["A threshold is the least energy that an electron has to bring for the parts at rest, with no barrier or resonance calculated, and a negative one means that the step gives out energy. Single points in PySCF, in a triple-zeta basis with diffuse functions (quadruple zeta for CCSD(T)), on ωB97X-D3(BJ) structures, with a shared spin–orbit shift and, unless the value is vertical, zero-point energy. A member may never have been made. Each ion has the lowest form that any start reached. Other isomers weren't searched for, and may lie lower. Thresholds of attachment aren't checked against measurements."], "members": [{"member": "e⁻ + Sc(SiH3)3 → Sc(SiH3)2⁻ + SiH3", "note": "The methods disagree on the spin of Sc(SiH3)2⁻: the triplet is lower in PBE0-D3(BJ) and r²SCAN-D4, by up to 0.08 eV. The relaxed Sc(SiH3)2⁻ is taken as the singlet in every method. In ωB97M-V, Sc(SiH3)2⁻ is a mixture of spins (⟨S²⟩ is 0.36, against 0.00 for a pure singlet), and no energy is corrected for that.", "ωB97M-V": 0.69, "PBE0-D3(BJ)": 0.8, "r²SCAN-D4": 0.71, "B2GP-PLYP-D3(BJ)": 0.91, "CCSD(T)": 0.87}, {"member": "e⁻ + Y(SiH3)3 → Y(SiH3)2⁻ + SiH3", "ωB97M-V": 0.96, "PBE0-D3(BJ)": 0.95, "r²SCAN-D4": 0.81, "B2GP-PLYP-D3(BJ)": 0.89, "CCSD(T)": 0.8}, {"member": "e⁻ + La(SiH3)3 → La(SiH3)2⁻ (rearranged) + SiH3", "note": "La(SiH3)3 has 1 further La–H contact at a bonding distance (2.47 Å). La(SiH3)2⁻ has 2 new La–H contacts at a bonding distance (2.47 Å). So this value isn't comparable with an intact ion's.", "ωB97M-V": 0.58, "PBE0-D3(BJ)": 0.81, "r²SCAN-D4": 0.82, "B2GP-PLYP-D3(BJ)": 0.74, "CCSD(T)": 0.53}, {"member": "e⁻ + V(SiH3)3 → V(SiH3)2⁻ + SiH3", "note": "V(SiH3)3 has 2 further V–H contacts at a bonding distance (1.96, 1.99 Å). In the reference determinant of B2GP-PLYP-D3(BJ), V(SiH3)3 is a mixture of spins (⟨S²⟩ is 2.18, against 2.00 for a pure triplet), which makes B2GP-PLYP-D3(BJ) less sure.", "ωB97M-V": -0.4, "PBE0-D3(BJ)": -0.4, "r²SCAN-D4": -0.24, "B2GP-PLYP-D3(BJ)": -0.35, "CCSD(T)": -0.15}, {"member": "e⁻ + B(SiH3)3 → B(SiH3)2⁻ + SiH3", "ωB97M-V": 1.88, "PBE0-D3(BJ)": 1.69, "r²SCAN-D4": 1.46, "B2GP-PLYP-D3(BJ)": 1.94, "CCSD(T)": 1.86}, {"member": "e⁻ + Al(SiH3)3 → Al(SiH3)2⁻ + SiH3", "ωB97M-V": 0.98, "PBE0-D3(BJ)": 1.02, "r²SCAN-D4": 0.94, "B2GP-PLYP-D3(BJ)": 1.09, "CCSD(T)": 1.0}, {"member": "e⁻ + Ga(SiH3)3 → Ga(SiH3)2⁻ + SiH3", "ωB97M-V": 0.91, "PBE0-D3(BJ)": 0.9, "r²SCAN-D4": 0.83, "B2GP-PLYP-D3(BJ)": 1.01, "CCSD(T)": 0.91}, {"member": "e⁻ + In(SiH3)3 → In(SiH3)2⁻ + SiH3", "ωB97M-V": 0.65, "PBE0-D3(BJ)": 0.58, "r²SCAN-D4": 0.46, "B2GP-PLYP-D3(BJ)": 0.64, "CCSD(T)": 0.54}, {"member": "e⁻ + Si(SiH3)3 → Si(SiH3)2⁻ + SiH3", "ωB97M-V": 0.59, "PBE0-D3(BJ)": 0.65, "r²SCAN-D4": 0.52, "B2GP-PLYP-D3(BJ)": 0.72, "CCSD(T)": 0.6}, {"member": "e⁻ + Ge(SiH3)3 → Ge(SiH3)2⁻ + SiH3", "ωB97M-V": 0.38, "PBE0-D3(BJ)": 0.37, "r²SCAN-D4": 0.25, "B2GP-PLYP-D3(BJ)": 0.48, "CCSD(T)": 0.38}, {"member": "e⁻ + Sn(SiH3)3 → Sn(SiH3)2⁻ + SiH3", "ωB97M-V": 0.09, "PBE0-D3(BJ)": 0.05, "r²SCAN-D4": -0.09, "B2GP-PLYP-D3(BJ)": 0.13, "CCSD(T)": 0.02}, {"member": "e⁻ + P(SiH3)3 → P(SiH3)2⁻ + SiH3", "ωB97M-V": 0.85, "PBE0-D3(BJ)": 0.81, "r²SCAN-D4": 0.64, "B2GP-PLYP-D3(BJ)": 0.88, "CCSD(T)": 0.76}, {"member": "e⁻ + As(SiH3)3 → As(SiH3)2⁻ + SiH3", "ωB97M-V": 0.73, "PBE0-D3(BJ)": 0.71, "r²SCAN-D4": 0.55, "B2GP-PLYP-D3(BJ)": 0.77, "CCSD(T)": 0.63}, {"member": "e⁻ + Sb(SiH3)3 → Sb(SiH3)2⁻ + SiH3", "ωB97M-V": 0.51, "PBE0-D3(BJ)": 0.51, "r²SCAN-D4": 0.35, "B2GP-PLYP-D3(BJ)": 0.57, "CCSD(T)": 0.41}, {"member": "e⁻ + Bi(SiH3)3 → Bi(SiH3)2⁻ + SiH3", "ωB97M-V": 0.41, "PBE0-D3(BJ)": 0.41, "r²SCAN-D4": 0.25, "B2GP-PLYP-D3(BJ)": 0.46, "CCSD(T)": 0.28}], "agreement": {"margin": 0.05, "all methods": {"on_each_member's_sign": {"agree": 14, "disagree": 1}, "on_each_pair's_order": {"agree": 86, "disagree": 8, "too_close_to_tell": 11}}, "PBE0-D3(BJ) against ωB97M-V": {"on_each_member's_sign": {"agree": 14, "disagree": 0, "too_close_to_tell": 1}, "on_each_pair's_order": {"agree": 93, "disagree": 3, "too_close_to_tell": 9}, "mean_difference": 0.00333, "mean_absolute_difference_as_percent_of_the_mean_size": 7.8, "mean_absolute_difference_in_changes_between_members_as_percent_of_their_mean_size": 17.8}, "r²SCAN-D4 against ωB97M-V": {"on_each_member's_sign": {"agree": 14, "disagree": 1}, "on_each_pair's_order": {"agree": 90, "disagree": 6, "too_close_to_tell": 9}, "mean_difference": -0.103, "mean_absolute_difference_as_percent_of_the_mean_size": 22.5, "mean_absolute_difference_in_changes_between_members_as_percent_of_their_mean_size": 32.5}, "B2GP-PLYP-D3(BJ) against ωB97M-V": {"on_each_member's_sign": {"agree": 15, "disagree": 0}, "on_each_pair's_order": {"agree": 92, "disagree": 2, "too_close_to_tell": 11}, "mean_difference": 0.0713, "mean_absolute_difference_as_percent_of_the_mean_size": 11.6, "mean_absolute_difference_in_changes_between_members_as_percent_of_their_mean_size": 14.9}, "CCSD(T) against ωB97M-V": {"on_each_member's_sign": {"agree": 14, "disagree": 0, "too_close_to_tell": 1}, "on_each_pair's_order": {"agree": 91, "disagree": 3, "too_close_to_tell": 11}, "mean_difference": -0.0247, "mean_absolute_difference_as_percent_of_the_mean_size": 12.2, "mean_absolute_difference_in_changes_between_members_as_percent_of_their_mean_size": 23.0}}}]}